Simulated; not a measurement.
{"formula": "Pd6Cu2Au", "space_group": "Fmmm", "property": "electric field gradients and quadrupole couplings", "method": {"name": "r²SCAN", "program": "our DFT code", "known_error": "These runs use's own PAW data, which differ from the ground state's."}, "notes": ["The gradients are for atoms at rest. Vzz is the tensor's principal value of largest size. A coupling is the size of eQVzz/h, for the isotope's tabulated quadrupole moment Q (Stone, IAEA, INDC(NDS)-0833, 2021). A site's number counts its element's sites in the structure's order.", "Spin–orbit coupling is left out, which can move the gradients at and beside Au. In our tests it moved some heavy elements' by next to nothing, and Bi's in Bi₂Se₃ by over half."], "caution": "Some of these results are doubtful; see the notes after them.", "values": {"sites": {"Pd1": {"Vzz_1e21_V_per_m2": -1.52, "asymmetry": 0.6, "isotope": "105Pd", "quadrupole_coupling_size_MHz": 24.2, "highest_NQR_line_MHz": 6.84}, "Pd2": {"Vzz_1e21_V_per_m2": -2.61, "asymmetry": 0.18, "isotope": "105Pd", "quadrupole_coupling_size_MHz": 41.6, "highest_NQR_line_MHz": 12.4}, "Cu": {"Vzz_1e21_V_per_m2": -0.69, "asymmetry": 0.47, "isotope": "63Cu", "quadrupole_coupling_size_MHz": 3.66, "highest_NQR_line_MHz": 1.9}, "Au": {"Vzz_1e21_V_per_m2": 4.58, "asymmetry": 0.78, "Vzz_axis": "along a", "isotope": "197Au", "quadrupole_coupling_size_MHz": 60.5, "highest_NQR_line_MHz": 33.2}}}, "structure": {"cell": {"a": 3.854, "b": 11.616, "c": 11.671}, "sites": [["Pd", "8h", 0, 0.3332, 0], ["Pd", "16m", 0, 0.162, 0.1698], ["Cu", "8i", 0, 0, 0.3307], ["Au", "4a", 0, 0, 0]], "relaxed_in": "r²SCAN", "starting_structure": "a calculated one from the Alexandria database"}, "ground_state": {"method": "r²SCAN", "program": "our DFT code", "energy_above_hull_meV_per_atom": 14, "magnetic_order": "none"}, "notes_on_the_results": {"notes": ["By Löwdin's projections in our DFT code, Au's d orbitals hold 9.70 electrons, and dxy + dx²−y² − (dxz + dyz)/2 − dz² is −0.01, with z along the axis of Vzz. These counts move charge from anions to cations, so they compare only between sites with like neighbours, and to about 0.03 electron. A positive imbalance makes Vzz more positive, but uneven p orbitals, which aren't counted, often outweigh it.", "The gradient at Pd1 and Pd2 is what is left of large parts that cancel. In our repeats of gradients over 0.3 × 10²¹ V/m² that passed our other checks, our DFT code's and VASP's sizes differed by over a quarter at 3 of 36 sites of Pd.", "The gradient at Au is less sure than the known error says. Those of linear gold(I) were 11 to 38% too small, and those of square-planar gold(III) up to 1.9 mm/s off, most of all where the measured one is near zero.", "At Pd1, Pd2 and Cu, a coarser mesh of k-points may change the gradient by up to a quarter, or by 0.04 × 10²¹ V/m² where it is small."]}, "run_times": {"this_property": ["Our DFT code, r²SCAN single point with electric field gradients (9 atoms, 3,000 k-points): 2.3 min on 4 vCPUs (Intel Xeon).", "Our DFT code, r²SCAN single point with electric field gradients on a coarser k-mesh as a check (9 atoms, 1,536 k-points): 66 s on 4 vCPUs (Intel Xeon).", "Our DFT code, r²SCAN single point (9 atoms, 648 k-points): 53 s on 4 vCPUs (AMD EPYC).", "Together these used 17 vCPU-minutes."]}}